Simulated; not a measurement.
{"formula": "GeP2S6", "space_group": "R3", "property": "spontaneous polarisation and its reversal", "method": {"name": "r²SCAN+rVV10, by the Berry phase along a path from a relaxed non-polar structure, at 0 K", "program": "The DFT code, with our own scripts for that structure, the path, the branch and the barrier", "known_error": "The error of these figures isn't known, since our tests against measurement counted no such run."}, "notes": ["Of two far references that were found, DFT was given only the one that a learned potential, PET-OMat, chose after relaxing each itself. No value here is the potential's.", "References were sought only in the crystal's primitive cell. An antipolar order that needs a larger cell wasn't tried, and could lie far lower, even below the crystal.", "The search can miss a real ferroelectric, as in our tests it did NaNO₂, which reverses by turning its groups.", "The remaining notes are on the crystal's structure and ground state.", "The gap in r²SCAN+rVV10 is typically 20 to 30% too narrow, by our tests."], "caution": "Some of these results are doubtful; see the notes after them.", "structure": {"cell": {"a": 5.881, "c": 19.144}, "sites": [["Ge", "3a", 0, 0, 0], ["P", "3a", 0, 0, 0.2755], ["P", "3a", 0, 0, 0.39], ["S", "9b", 0.0113, 0.3548, 0.7497], ["S", "9b", 0.0129, 0.6565, 0.5833]], "relaxed_in": "r²SCAN+rVV10", "starting_structure": "a calculated one from the Alexandria database"}, "values": {"spontaneous_polarisation_μC_per_cm2": null, "switching_barrier_upper_bound_meV_per_atom": null, "polar_well_depth_upper_bound_meV_per_atom": null, "ideal_switching_field_upper_bound_MV_per_cm": null}, "ground_state": {"method": "r²SCAN+rVV10", "program": "dft", "energy_above_hull_meV_per_atom": 14, "magnetic_order": "none"}, "notes_on_the_results": {"notes": ["This run failed a check, so its figures are only in these notes, as calculated, and aren't given as values. The route that was found is so long and so high that it says little of the crystal's own polarisation.", "The polarisation came out as 0.4 μC/cm², along −c. The polarisation is the change from the reference, a non-polar structure halfway to the reversed crystal, on the one branch that the Berry phase follows over 9 points of a path from there to the crystal, which are interpolated and not relaxed. It is the charge that this route carries, and one that moves other atoms, or turns whole molecules, can give another size or the opposite sign.", "Relaxed with its symmetry held, the reference has space group P-1, and came out 41.1 meV per atom above the crystal.", "With its own axes and origin, it has a = 5.868 Å, b = 6.188 Å, c = 6.893 Å, alpha = 105.65°, beta = 102.73° and gamma = 113.96°, with Ge at 1a (0, 0, 0), P at 2i (0.3658, 0.9139, 0.8245), S at 2i (0.0258, 0.6194, 0.8061), S at 2i (0.2655, 0.1866, 0.8023) and S at 2i (0.4028, 0.1589, 0.3269).", "From the reference to the crystal, the crystal's sites move along the polarisation by Ge 0.00, P1 −0.02, P2 +0.03, S1 −0.06 and S2 +0.06 Å, measured from the mean of the S atoms. The largest shift in any direction is 1.70 Å, of Ge.", "Barrier to reversal: at most 192 meV per atom, at 48% of the way from the crystal to the reference. The points between the two are interpolated and not relaxed, so the hump may be far smaller or absent on a better path, and another route could be easier. Without the hump, the barrier would be the reference's own height.", "No switching field is given, since the polarisation is under 1 μC/cm².", "The path has a gap at every point that was calculated, and the reference's is 1.03 eV.", "The search found only far references, which take a large shear, or a shift of over 1.2 Å for some atom or 0.56 Å as a root mean square. A real crystal may well not switch by so long a route."]}, "run_times": {"this_property": ["The learned potential PET-OMat, screening of polarisation-switching paths (9 atoms, 2 paths): 17 s on 4 vCPUs (AMD EPYC).", "r²SCAN+rVV10 relaxation, 3 runs (9 atoms): from 5 s (48 k-points, 5 steps) to 16 s (60 k-points, 12 steps) on 16 vCPUs, summing to 33 s.", "r²SCAN+rVV10 single point with band energies, 2 runs (9 atoms, 48 k-points): 5 s (bands at 54 k-points) and 8 s (bands at 197 k-points) on 16 vCPUs (Intel Xeon).", "r²SCAN+rVV10 single point with band energies (9 atoms, 48 k-points, bands at 15 k-points): 13 s on 4 vCPUs (Intel Xeon).", "r²SCAN+rVV10 single point with Berry-phase polarisation, 9 runs (9 atoms, 8×8×8 k-mesh): 8 to 43 s each on 16 vCPUs, summing to 3.5 min.", "Together these used 70 vCPU-minutes."]}}